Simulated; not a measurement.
{"formula": "ScCrF6", "space_group": "Fm-3m", "property": "magnetocrystalline anisotropy and orbital moments", "method": {"name": "r²SCAN with spin–orbit coupling, in the projected form, by second variation", "program": "dft", "known_error": "On insulators with first-row d³ or high-spin d⁵ ions in our tests, it missed the measured anisotropy by up to 0.35 meV per magnetic atom. On eight of those in the DFT code, second variation missed by up to 0.13 meV, which was half of that crystal's measured value, and gave the wrong sign for one with a tiny anisotropy. r²SCAN has no unique form for spins that can tilt. On 60 random magnets with small cells, in the DFT code but with older PAW data and coarser k-meshes, the spin–orbit part in its multicollinear form, which we trust less, differed from the projected form's by a median of 21%, and had the other sign for 6. In the projected form, second variation came within 10% of self-consistent runs for 56 of the 58 of those that had both."}, "notes": ["These values belong to the calculated collinear order, which may well not be the real one, and another order would have others.", "Spin–orbit coupling is added to the collinear state by second variation. In r²SCAN the spin moments within atomic spheres are Cr ±2.39 μB. This calculation leaves out the U, so its moments and gap differ from the ground state's. Without spin–orbit coupling, and on a rough k-mesh, the gap is about 3.3 eV.", "The anisotropy is for 0 K, and includes the dipolar energy. We haven't tested the orbital moments against measurements.", "The remaining notes are on the crystal's structure and ground state.", "In our tests on five chlorides and bromides, the gap in r²SCAN with a U was up to 1.5 eV too narrow. We have tested no fluoride, whose gap may be several eV too narrow.", "r²SCAN+U can choose the wrong magnetic order, or give one to a crystal that really has none."], "caution": "Some of these results are doubtful; see the notes after them.", "structure": {"cell": {"a": 7.832}, "sites": [["Sc", "4a", 0, 0, 0], ["Cr", "4b", 0.5, 0.5, 0.5], ["F", "24e", 0.2567, 0, 0]], "relaxed_in": "r²SCAN+U (U = 1 eV on Cr)", "starting_structure": "a calculated one, made by putting other elements into a structure from the Materials Project or the Crystallography Open Database and relaxing it with the learned potential PET-OMat"}, "values": {"anisotropy_constant_MJ_per_m3": -0.017, "anisotropy_energy_meV_per_magnetic_atom": -0.013, "easy_plane_at_right_angles_to": "c", "direction_is_clear_of_the_known_error": false, "orbital_moments_μB": {"spins along c": {"Cr": -0.026}, "spins along a": {"Cr": -0.026}}}, "ground_state": {"method": "r²SCAN+U", "program": "dft", "energy_above_hull_meV_per_atom": 7, "magnetic_order": "antiferromagnetic"}, "notes_on_the_results": {"notes": ["In the calculated order, spins are opposed in 2/3 of the Cr–Cr pairs at 5.54 Å and in none at 7.83 Å. The real crystal's pattern can be another.", "The spins come out lying in the plane at right angles to c. Along c they cost 0.0129 meV per magnetic atom more, so K = −0.0173 MJ/m³. K is less than semilocal functionals usually miss by in an insulator, so which direction is easier isn't settled. The order has less symmetry than the crystal, and this is for the domain whose spins are reversed by the shortest step along [011] and kept by that along [110].", "In meV per magnetic atom, the energy along a less that along c is made of +0.0002 from spin–orbit coupling in second variation and −0.0132 from the dipolar fields between the atoms (without a sample's shape). Half the change in each element's spin–orbit energy is Sc +0.0000, Cr +0.0002, F +0.0000. That splits what two elements cause together equally between them, and would add up to the first part if second order were exact.", "Orbital moments are means over a site's atoms, projected on orthogonalised (Löwdin) atomic orbitals, in second variation, and positive where parallel to the atom's spin.", "The dipolar part is summed over the spin density of the run without spin–orbit coupling. It leaves out each atom's field on itself, taking an atom to be all the points that lie nearest to it.", "In its projected form, r²SCAN sees the spin density only along the direction that is being tested, so a tilt of the spins away from that direction has no exchange field.", "The finest k-mesh has 256 points, with a smearing of 0.05 eV. The directions are compared by their free energies at that smearing. The PAW data and the cutoff, of 627 eV, are the defaults of the DFT code.", "The remaining notes are on the crystal's structure and ground state.", "The crystal lies 7 meV per atom above another structure of this formula, one from our own calculations in space group R-3."]}, "run_times": {"this_property": ["r²SCAN single point (16 atoms, 32 k-points, spin-polarised): 20 s on 4 vCPUs (Intel Xeon).", "NumPy and SciPy, dipolar sum over the spin density: 18 s on 4 vCPUs (Intel Xeon).", "r²SCAN single point with force-theorem magnetic anisotropy, continued from the converged state, 2 runs (16 atoms, 32 k-points, spin-polarised): 54 s and 3.0 min (256-point k-mesh for the non-self-consistent bands) on 4 vCPUs (Intel Xeon).", "Together these used 18 vCPU-minutes."]}}